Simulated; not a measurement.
{"formula": "Pd8GaSn2", "space_group": "Immm", "property": "Mössbauer parameters", "of": {"nucleus": "119Sn"}, "method": {"name": "r²SCAN", "program": "dft", "known_error": "In our tests its isomer shifts missed 27 measured ones by 0.12 mm/s on average, and its splittings were typically a quarter off, and too large for tin(II)."}, "notes": ["The parameters are for atoms at rest. Velocities are for the γ ray of 23.87 keV. The splitting has the sign of eQVzz, for the excited level's tabulated quadrupole moment Q of −132 mb (Stone, IAEA, INDC(NDS)-0833, 2021).", "The isomer shift is against CaSnO₃ or SnO₂, from the density at the nucleus by a straight line that is fitted to the measured shifts of 27 sites. How well it ranks similar crystals hasn't been tested.", "Spin–orbit coupling is left out, which can move the gradients at and beside Sn. In our tests it moved some heavy elements' by next to nothing, and Bi's in Bi₂Se₃ by over half."], "structure": {"cell": {"a": 4.528, "b": 5.835, "c": 13.501}, "sites": [["Pd", "4g", 0, 0.2505, 0], ["Pd", "4i", 0, 0, 0.1767], ["Pd", "8l", 0, 0.2433, 0.3555], ["Ga", "2b", 0, 0.5, 0.5], ["Sn", "4j", 0.5, 0, 0.3226]], "relaxed_in": "r²SCAN", "starting_structure": "a calculated one from the Alexandria database"}, "values": {"sites": {"Sn": {"isomer_shift_mm_per_s": 1.47, "quadrupole_splitting_mm_per_s": 0.49, "Vzz_1e21_V_per_m2": -5.93, "asymmetry": 0.06, "Vzz_axis": "along a"}}}, "ground_state": {"method": "r²SCAN", "program": "dft", "energy_above_hull_meV_per_atom": 70, "magnetic_order": "none"}, "notes_on_the_results": {"notes": ["By Löwdin's projections, Sn's valence shell holds 1.34 s and 2.65 p electrons, of which the p orbital along the axis of Vzz holds 0.92 electrons, and the two across it 0.86 each on average. These counts move charge from anions to cations, so they compare only between sites with like neighbours, and to about 0.03 electron. In our tests an imbalance of under 0.2 electron followed the gradient poorly. In a few test crystals an s electron was worth about +3.6 mm/s of shift, and a p electron −0.4."]}, "run_times": {"this_property": ["r²SCAN single point with electric field gradients (11 atoms, 1,125 k-points): 10 s on 16 vCPUs (AMD EPYC).", "r²SCAN single point with electric field gradients (11 atoms, 480 k-points): 51 s on 4 vCPUs (Intel Xeon).", "r²SCAN single point (11 atoms, 480 k-points): 53 s on 4 vCPUs (Intel Xeon).", "Together these used 9.6 vCPU-minutes."]}}